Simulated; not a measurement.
{"formula": "Ca3Ti2O7", "space_group": "Cmc2_1", "property": "point defect", "of": {"defect": "interstitial H"}, "method": {"name": "HSE06 supercell at one k-point, with the atoms held where r²SCAN left them after a search in PBEsol, and corrected for its size", "program": "VASP 6.6.1, with our DFT code for the band gap and the permittivities, and pydefect 0.10.1 for the correction", "known_error": "Hydrogen's levels were 0.09 eV from measured ones on average in eight semiconductors, though in wide gaps it came out deep where a shallow state is also seen."}, "notes": ["Charges from +1 to −1 were calculated, in a supercell of 96 atoms whose images lie 10.9 Å apart. There, at one mean-value k-point, away from Γ, VASP relaxed eleven defect structures with PBEsol, and then, with r²SCAN, the best at each charge that the defect held. A relaxation stops, often at its first step in the second functional, once it is predicted to gain under 4 meV more in the first or 8 meV in the second, and that gain is counted. One that runs out of steps may have up to 50 meV left. The size correction (after Kumagai and Oba) uses a static permittivity of 25 to 100 by axis.", "Only its likeliest places were calculated, so a lower one may have been missed. Only the nearest neighbours are listed, so longer bonds may be left out.", "In such a compound of Ti, HSE06's gap may be too wide as well as too narrow, and the levels' depths err with it.", "The remaining notes are on the crystal's structure and ground state.", "The gap in r²SCAN is typically 20 to 30% too narrow, by our tests."], "values": {"host_band_gap_eV": 4.06, "stable_charges": [1, -1], "transition_levels": [{"charges": "+1/-1", "above_valence_band_eV": 3.9, "below_conduction_band_eV": 0.16}]}, "structure": {"cell": {"a": 19.385, "b": 5.406, "c": 5.451}, "sites": [["Ca", "4a", 0, 0.2462, 0], ["Ca", "8b", 0.1876, 0.2415, 0.0761], ["Ti", "8b", 0.0996, 0.2499, 0.5438], ["O", "4a", 0, 0.3215, 0.5516], ["O", "8b", 0.0843, 0.0388, 0.2446], ["O", "8b", 0.1121, 0.4601, 0.824], ["O", "8b", 0.1976, 0.1861, 0.5164]], "relaxed_in": "r²SCAN", "starting_structure": "a calculated one from the Materials Project"}, "ground_state": {"method": "r²SCAN", "program": "our DFT code", "energy_above_hull_meV_per_atom": 11, "magnetic_order": "none"}, "notes_on_the_results": {"notes": ["VASP then ran HSE06 on three of the defect's structures and on the perfect cell, with the atoms held. Those are the states that were stable in r²SCAN or might become so, and the hybrid hasn't tested any other charge. The valence-band top is the perfect cell's highest level, moved by r²SCAN's step from its k-point to the true top, and the gap of 4.1 eV is HSE06's by our DFT code.", "As the Fermi level rises through the gap, the defect's charge goes from +1 to −1. (+1/−1) lies 3.90 eV above the valence-band top and 0.16 eV below the conduction-band bottom. It takes more than one electron at once (negative U), and there the charge 0 lies 0.15 eV higher by a hydrogen-like estimate.", "Counting from the valence-band top, the study from r²SCAN's energies, in the same gap, has (+1/−1) at 3.76 eV.", "At a charge of +1, it has 1 O at 0.98 Å. At a charge of −1, it has 4 Ca at 2.16 to 2.23 Å and 4 O at 2.37 to 2.62 Å."]}, "run_times": {"this_property": ["Our DFT code, r²SCAN single point (24 atoms, 36 k-points): 16 s on 4 vCPUs (AMD EPYC).", "Our DFT code, HSE06 single point with band energies (24 atoms, 36 k-points, bands at 3 k-points): 1.9 min on 16 vCPUs (AMD EPYC).", "Our DFT code, r²SCAN single point with band energies (24 atoms, 72 k-points, bands at 4 k-points): 28 s on 4 vCPUs (AMD EPYC).", "Our DFT code, r²SCAN DFPT Γ-point phonons, permittivity and Born charges with their ground state (24 atoms, 75 k-points, further k-points of its own for the field's response): 2.0 min on 16 vCPUs (AMD EPYC).", "pydefect, finite-size charge corrections, 16 runs: 2 to 5 s each on 4 vCPUs, summing to 47 s.", "Its runs, timed or not, include those on the perfect crystal, and the semilocal search for the defect's structures."]}}